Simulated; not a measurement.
{"formula": "C6H12N2O5", "space_group": "C2/c", "property": "orbital make-up of the electronic states", "method": {"name": "r²SCAN+rVV10, with Löwdin's projections of the states", "program": "our DFT code", "known_error": "In our tests on 61 crystals, our DFT code and VASP agreed within 0.05 eV on a centre and 1 point on a share nine times in ten, but another choice of orbitals often changes a share by 10 to 60% of itself, and typically moves a centre by 0.1 eV, or by 0.3 for an early metal's d and 0.7 for a metal's p."}, "notes": ["Our DFT code projects the states on free atoms' orbitals, made orthogonal by Löwdin's method, and our own script averages over energy, so counts and shares are approximate.", "A shell's centre is the mean energy of the middle 80% of its filled states, over all its element's atoms, and its marks are the means around their 10% and 90% points. Its count includes its share of the bonds, so a formally empty shell has one too.", "What a shell has below the lowest energy that is counted, as in the 2s bands of N, O and F, is left out, so its count can be short.", "Energies are from the valence-band top, and states are counted down to −12 eV. A shell may have gaps between its marks, so its centre is a mean and needn't be a level. Weight in a distant band can pull a mark far out, and the centre too.", "The shares of the highest filled and the lowest empty state are means over any states that are degenerate with them. Those within 0.3 eV can differ, since a flatter band nearby can outweigh that state.", "The rest of the states lies in shells that aren't named, such as most elements' outer s, or in no orbital, as between the atoms.", "The remaining notes are on the crystal's structure and ground state.", "In a crystal of molecules, the gap in r²SCAN+rVV10 was typically 35 to 45% narrower than by G₀W₀ in our tests."], "values": {"filled_shells": {"C 2p": {"electrons_per_atom": 2.4, "centre_eV": -5.24, "lower_mark_eV": -8.7, "upper_mark_eV": -2.4}, "H 1s": {"electrons_per_atom": 0.6, "centre_eV": -5.51, "lower_mark_eV": -9.5, "upper_mark_eV": -1.4}, "O 2p": {"electrons_per_atom": 4.5, "centre_eV": -3.34, "lower_mark_eV": -8.0, "upper_mark_eV": -0.6}, "N 2p": {"electrons_per_atom": 4.2, "centre_eV": -4.76, "lower_mark_eV": -8.8, "upper_mark_eV": -0.5}}, "shares_within_0.3_eV_of_the_valence_band_top_percent": {"O 2p": 64, "H 1s": 16, "N 2p": 10, "C 2p": 7, "the rest": 2}, "shares_within_0.3_eV_of_the_conduction_band_bottom_percent": {"C 2p": 48, "O 2p": 21, "N 2p": 11, "H 1s": 9, "the rest": 12}, "shares_of_the_highest_filled_state_percent": {"O 2p": 61, "N 2p": 16, "H 1s": 14, "C 2p": 7, "the rest": 2}, "shares_of_the_lowest_empty_state_percent": {"C 2p": 50, "O 2p": 20, "N 2p": 12, "H 1s": 10, "the rest": 9}}, "structure": {"cell": {"a": 13.913, "b": 4.997, "c": 11.844, "beta": 99.96}, "sites": [["C", "8f", 0.0658, 0.0659, 0.1999], ["C", "8f", 0.1438, 0.1086, 0.6666], ["C", "8f", 0.1634, 0.4596, 0.5409], ["H", "8f", 0.0256, 0.1712, 0.1249], ["H", "8f", 0.0494, 0.3863, 0.926], ["H", "8f", 0.1014, 0.2141, 0.2619], ["H", "8f", 0.1626, 0.2294, 0.9329], ["H", "8f", 0.1775, 0.2314, 0.7385], ["H", "8f", 0.2002, -0.013, 0.638], ["O", "4e", 0, 0.9054, 0.25], ["O", "8f", 0.1003, 0.2813, 0.5736], ["O", "8f", 0.2491, 0.4727, 0.5885], ["N", "8f", 0.1222, 0.3866, 0.9535]], "relaxed_in": "r²SCAN+rVV10", "starting_structure": "a measured one from the Crystallography Open Database"}, "ground_state": {"method": "r²SCAN+rVV10", "program": "our DFT code", "energy_above_hull_meV_per_atom": 166, "magnetic_order": "none"}, "notes_on_the_results": {"notes": ["The remaining notes are on the crystal's structure and ground state.", "Its volume ends 9% smaller than in the measured structure from which it began. The calculation leaves out thermal and zero-point expansion."]}, "run_times": {"this_property": ["Our DFT code, r²SCAN+rVV10 single point with density of states (50 atoms, 108 k-points, 720-point k-mesh for the density of states): 62 s on 16 vCPUs (AMD EPYC)."]}}